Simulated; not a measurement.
{"step": "SiH4* + Br* → SiH3* + HBr*", "face": "Mo(321)", "about": "Part of a network of reactions for the thermal atomic layer deposition of Mo on itself. The slab was cut from the crystal at rev-vdW-DF2's lattice (a = 3.149 Å), and is 8.2 Å thick, with its lowest 45% of atoms held. It has narrow (110) terraces, between close-packed steps. In rev-vdW-DF2's tests of this slab with Cl, CO and an adatom, a finer k-mesh than the energies' moved an energy of adsorption by up to 0.02 eV (0.9%), a wider cell (where the site was the same) by 0.010 eV (0.5%), and more held layers by 0.007 eV (0.4%), where the percentages are of those energies' mean size.", "method": "Plane-wave PAW DFT in our DFT code. rev-vdW-DF2 made the structures and vibrations, from starts that learned potentials proposed, and r²SCAN+rVV10, optB88-vdW and RPBE are single points on those structures. optB88-vdW is close kin to rev-vdW-DF2, so their agreement shows little, and RPBE has no dispersion, so it binds large fragments too weakly. A star marks what is adsorbed. Each fragment is alone in its cell on a clean face, where a film that grows is crowded and rough. Energies are electronic, with no zero-point energy unless they say so. The slab is Mo66, with its lowest 30 atoms held, in a cell of 1.11 nm² by 25 Å, with a dipole correction. Its k-mesh is 2×2 shifted for structures and 3×3 for energies, which are extrapolated from a Gaussian smearing of 0.2 eV. Each energy had a search for lower electronic states. rev-vdW-DF2's also tested for a magnet, and the other methods have spin only where it found one. Reactants and products are each at their lowest found, and apart, from runs that aren't among those timed here. For a metal complex that any cycle doses, a whole silane, H2, O2, O3 and N2O, that is only among the forms in which it lands from the gas.", "search": "The learned potential PET-MAD began 36 scans and 80 guesses with the bonds half made, and refined the lowest.", "known_errors": ["Against 9 binding energies of H, O and small molecules on Ru, Rh and Ir, derived from measurements, the mean absolute error was 0.33 eV (29% of the mean size) in rev-vdW-DF2, 0.49 (43%) in r²SCAN+rVV10, 0.33 (29%) in optB88-vdW and 0.29 (25%) in RPBE. In rev-vdW-DF2, all of them were too strong. RPBE's error is mostly that of NH₃ and two alkanes, which it binds too weakly or not at all. In rev-vdW-DF2, 7 differences between them of over 0.2 eV (0.61 on average) were 25% off, and 100% had the right sign. So rev-vdW-DF2 missed our pass mark (0.2 eV and 25%, with differences under 50% off and 85% right in sign). Trends between faces are barely tested. No measured case had a halogen, a precursor or a large ligand, or was on Mo or a compound.", "A random 162 steps were searched again on PET-MAD alone, about three times as hard and from another seed. In rev-vdW-DF2 its top was over 0.1 eV lower (about 14% of a typical barrier) in 24, and that much higher in 11. Only 10 of the lower ones were converged saddles that lead to the products, and those were at most 0.5 eV lower.", "As a test of the program alone, VASP made r²SCAN+rVV10 single points on the same structures for 1099 steps of smaller fragments without spin. Its barriers differed from our DFT code's by a mean 0.004 eV (0.6% of their mean size), and by at most 0.03."], "outcome": "Its barrier is unknown, which doesn't show that the step is slow. The search with the potential found no path from these reactants to these products.", "notes": ["SiH4* has no energy, as it relaxed to SiH2* + 2 H*."], "run_times": ["a search for a fragment's poses with the learned potential PET-MAD (71 atoms): 229 s on 16 vCPUs (AMD EPYC).", "a search for a step's saddles with the learned potential PET-MAD (72 atoms): 521 s on 16 vCPUs (AMD EPYC)."]}